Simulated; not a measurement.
{"formula": "Cu2ZnGeSe2S2", "space_group": "Pmn2_1", "property": "point defect", "of": {"defect": "N on Se's site"}, "method": {"name": "HSE06 supercell at one k-point, with the atoms held where r²SCAN left them after a search in PBEsol, and corrected for its size", "program": "VASP 6.6.1, with our DFT code for the band gap and the permittivities, and pydefect 0.10.1 for the correction"}, "notes": ["Charges from +1 to −1 were calculated, in a supercell of 64 atoms whose images lie 12.0 Å apart. There, at one mean-value k-point, away from Γ, VASP relaxed eight defect structures with PBEsol, and then, with r²SCAN, the best at each charge that the defect held. A relaxation stops, often at its first step in the second functional, once it is predicted to gain under 4 meV more in the first or 8 meV in the second, and that gain is counted. One that runs out of steps may have up to 50 meV left. The size correction (after Kumagai and Oba) uses a static permittivity of 10.4 to 11.2 by axis.", "Only the nearest neighbours are listed, so longer bonds may be left out.", "A shallow level's depth isn't the hybrid's own, since the model takes its mass and permittivity from the study in r²SCAN.", "The remaining notes are on the crystal's structure and ground state.", "r²SCAN puts Cu's and Ag's filled d levels too high, so such a compound's gap is typically 0.6 to 1.1 eV too narrow, and can close."], "caution": "Some of these results are doubtful; see the notes after them.", "values": {"host_band_gap_eV": 1.45, "stable_charges": [0, -1], "transition_levels": [{"charges": "0/-1", "above_valence_band_eV": 0.06, "below_conduction_band_eV": 1.4, "kind": "shallow acceptor"}]}, "structure": {"cell": {"a": 7.672, "b": 6.646, "c": 6.309}, "sites": [["Cu", "4b", 0.249, 0.1895, 0], ["Zn", "2a", 0, 0.3541, 0.485], ["Ge", "2a", 0, 0.6616, 0.9889], ["Se", "4b", 0.2479, 0.8385, 0.1195], ["S", "2a", 0, 0.3431, 0.1126], ["S", "2a", 0, 0.6768, 0.6288]], "relaxed_in": "r²SCAN", "starting_structure": "a calculated one from the Materials Project"}, "ground_state": {"method": "r²SCAN", "program": "our DFT code", "energy_above_hull_meV_per_atom": 7, "magnetic_order": "none"}, "notes_on_the_results": {"notes": ["VASP then ran HSE06 on two of the defect's structures and on the perfect cell, with the atoms held. Those are the states that were stable in r²SCAN or might become so, and the hybrid hasn't tested any other charge. The valence-band top is the perfect cell's highest level, moved by r²SCAN's step from its k-point to the true top, and the gap of 1.5 eV is HSE06's by our DFT code.", "As the Fermi level rises through the gap, the defect's charge goes from 0 to −1. (0/−1) is shallow: no deeper state of its hole was found, and a hydrogen-like model with a calculated band mass of 0.5 free-electron masses binds it by roughly 0.057 eV. No positive state was found to be stable in the gap.", "Counting from the valence-band top, the study from r²SCAN's energies, in the same gap, has (0/−1) shallow, about 0.057 eV from the valence-band top by a hydrogen-like model.", "At a charge of −1, it has 1 Ge at 1.84 Å, 2 Cu at 1.98 Å and 1 Zn at 1.98 Å, where Se had 1 Ge at 2.38 Å, 2 Cu at 2.41 to 2.45 Å and 1 Zn at 2.47 Å, and lies 0.3 Å off the site.", "In HSE06 some of the charge is in a band at a charge of 0, so that state is left out.", "These further numbers aren't settled. A state at a charge of 0 isn't counted, since some of the charge is in a band. If it is counted, then by HSE06's own states, at 0 and −1, (0/−1) lies 0.08 eV above the valence-band top. The energy of so spread a hole depends on the cell. At its one k-point, the perfect crystal's highest filled level lies 0.16 eV below the valence-band top, and the hole gains up to 0.10 eV by exchange with itself.", "The remaining notes are on the crystal's structure and ground state.", "Learned potentials relaxed some other structures of this formula and put them higher, and DFT didn't calculate them, so one may still be lower."], "on_the_method": {"known_error": "Only two deep acceptors' levels were checked, which were 0.06 and 0.13 eV deeper than measured."}}, "run_times": {"this_property": ["Our DFT code, r²SCAN single point (16 atoms, 36 k-points): 24 s on 4 vCPUs (Intel Xeon Platinum 8488C).", "Our DFT code, HSE06 single point (16 atoms, 54 k-points): 2.1 min on 16 vCPUs (Intel Xeon).", "Our DFT code, r²SCAN single point with band energies (16 atoms, 64 k-points, bands at 4 k-points): 47 s on 4 vCPUs (Intel Xeon Platinum 8259CL).", "Our DFT code, r²SCAN DFPT Γ-point phonons, permittivity and Born charges with their ground state (16 atoms, 120 k-points, further k-points of its own for the field's response): 3.0 min on 16 vCPUs (AMD EPYC).", "pydefect, finite-size charge corrections, 8 runs: 1 to 3 s each on 4 vCPUs (AMD EPYC), summing to 19 s.", "Its runs, timed or not, include those on the perfect crystal, and the semilocal search for the defect's structures."]}}